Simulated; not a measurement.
{"formula": "BaMgH3F", "space_group": "Cmcm", "property": "electric field gradients and quadrupole couplings", "method": {"name": "r²SCAN", "program": "dft", "known_error": "In our tests on 74 crystals, 83 quadrupole couplings of various elements lay typically 10% from the measured ones, and within 25% four times in five, though small ones can be far off."}, "notes": ["The gradients are for atoms at rest. Vzz is the tensor's principal value of largest size. A coupling is the size of eQVzz/h, for the isotope's tabulated quadrupole moment Q (Stone, IAEA, INDC(NDS)-0833, 2021). A site's number counts its element's sites in the structure's order.", "Our tests had no ²H.", "The remaining notes are on the crystal's structure and ground state.", "The gap in r²SCAN is typically 20 to 30% too narrow, by our tests."], "structure": {"cell": {"a": 4.163, "b": 13.703, "c": 5.647}, "sites": [["Ba", "4c", 0, 0.3636, 0.25], ["Mg", "4c", 0, 0.096, 0.25], ["H", "4a", 0, 0, 0], ["H", "8f", 0, 0.1899, 0.0093], ["F", "4c", 0, 0.5831, 0.25]], "relaxed_in": "r²SCAN", "starting_structure": "a calculated one, made by putting other elements into a structure from the Materials Project or the Crystallography Open Database and relaxing it with the learned potential PET-OMat"}, "values": {"sites": {"Ba": {"Vzz_1e21_V_per_m2": 3.08, "asymmetry": 0.35, "isotope": "137Ba", "quadrupole_coupling_size_MHz": 17.6, "highest_NQR_line_MHz": 8.96}, "Mg": {"Vzz_1e21_V_per_m2": 1.85, "asymmetry": 0.3, "Vzz_axis": "along a (towards a neighbouring F)", "isotope": "25Mg", "quadrupole_coupling_size_MHz": 8.92, "highest_NQR_line_MHz": 2.63}, "H1": {"Vzz_1e21_V_per_m2": 0.67, "asymmetry": 0.03, "isotope": "2H", "quadrupole_coupling_size_MHz": 0.047, "highest_NQR_line_MHz": 0.035}, "H2": {"Vzz_1e21_V_per_m2": 0.27, "asymmetry": 0.1, "isotope": "2H", "quadrupole_coupling_size_MHz": 0.019, "highest_NQR_line_MHz": 0.015}, "F": {"Vzz_1e21_V_per_m2": 3.47, "asymmetry": 0.44}}}, "ground_state": {"method": "r²SCAN", "program": "dft", "energy_above_hull_meV_per_atom": 24, "magnetic_order": "none"}, "run_times": {"this_property": ["r²SCAN single point with electric field gradients (12 atoms, 240 k-points): 10 s on 4 vCPUs (Intel Xeon)."]}}